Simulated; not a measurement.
{"defect": "a dangling bond on C, backed by three Si", "passivant": "O", "place": "1.0 Å into the 4H-SiC from interface 2, the C face, (000-1), of 4H-SiC under SiO₂", "stack": "SiO₂ on the polar faces of 4H-SiC", "series": ["one dangling bond's passivants (at H185, a dangling bond on C, backed by three Si) in a stack of SiO₂ on the polar faces of 4H-SiC, by the passivant", "O on the dangling bonds in a stack of SiO₂ on the polar faces of 4H-SiC"], "model": "The clean cell has 282 atoms and is 11.1 × 11.1 Å in the plane. It repeats 15 Å of 4H-SiC and 11 Å of amorphous SiO₂, with no vacuum. In the plane the 4H-SiC has r²SCAN's lattice constant (a = 3.078 Å). The film is one small, fully bonded network of about 2.2 g/cm³, which stands in for the glass. Interface 1 has 11 Si–O bonds to the film, with one C adatom on three Si. Interface 2 has eight C–Si and three C–O bonds to the film. The cell is one of 48 networks that were annealed by switching bonds under a model of springs, with eight H atoms on chosen sorts of site. The learned potential PET-MAD relaxed the lowest, and r²SCAN chose among eight for a low energy, a clean gap, a small field in the channel and a usual density. The cell was aged until 47 anneals and pushes with PET-MAD proposed nothing that r²SCAN put 0.01 eV lower. r²SCAN then relaxed its atoms and its period. A real interface has many local structures, and this is only one.", "method": "Plane-wave PAW DFT in our DFT code, with waves that fade out about a cutoff of 510 eV and end at 561, the one k-point (¼, ¼, ¼) and 0.01 eV of Gaussian smearing. The meta-GGA r²SCAN and the screened hybrid HSE06 each relaxed all the atoms, at a fixed lattice. The learned potential PET-MAD, which knows no charge, relaxed 12 starts of the bare defect and 40 with the passivant, and proposed their forms. Rough neutral single points, and then the relaxed states' orbitals, suggested which charges could be stable with the Fermi level between about -1.6 and 4.7 eV on HSE06's scale below. No charge past ±4 was tried, nor past ±2 in a cell that differs from the clean one only by an O atom or an added H. r²SCAN relaxed the likeliest forms, and any that were built by rule, with the charge +1, 0 or −1 when bare and +3, +2, +1, 0 or −1 with the passivant. In each charge that the passivated one held, it also relaxed any new form among the lowest two that another learned potential found from those forms and 32 or more distortions. For the passivated defect that search had two rounds, whose starts and forms are counted together, repeats included. The second had more and other distortions, and handed up to twice as many forms to r²SCAN. HSE06 relaxed the lowest of them, and further starts. Each charge's lowest state was then solved again with a free spin and a search for lower electronic states. A charge counts only if it stays at the defect, and its periodic images are removed by this study's own solution of Komsa and Pasquarello's model for layered dielectrics. The single points are only of the charges that HSE06 holds. So small a cell can't show a shallow level. A layer's band edges are calculated apart, in the same functional on a k-mesh, and lined up by the potential at its inner atoms. They are the bulk material's, and lack a thin layer's confinement, though a monolayer's are those of the lone sheet. A crystal's have r²SCAN's shift from spin–orbit coupling, which nothing else has, and a glass's lie in the tails of its bands. No energy has vibrations or temperature.", "known_errors": "Against 10 measured activation energies of H₂'s reaction with dangling bonds and of the H's loss, with zero-point terms, HSE06 was 0.35 eV off on average (16% of their size). That missed our marks, but beat predicting no change between like cases. The others' mean misses were: HISS 0.36 eV (17%), r²SCAN 0.39 eV (18%). At the Si and Ge of a channel, its barriers counted from H₂ in the gas were on average 0.33 eV too low (21%), and its energies to free an H atom 0.48 eV too high (18%). Some of the measured barriers count from H₂ dissolved in the oxide, which could move that first error by 0.1 eV (6%) either way. Those are all in Si, SiGe, SiC or SiO₂, and no other material's, passivant's or step's energy was checked. r²SCAN's anharmonic X–H stretches were on average 2.6% from 12 measured ones, some of them on free surfaces. That failed our check, as it did no better between like cases than predicting no change. Against 10 measured levels of dangling bonds at Si and SiC under SiO₂, HSE06 was 0.58 eV off on average (28% of the gap). That failed our check, as it did no better between like cases than predicting no change. On Si its +1/0 levels were on average 0.31 eV too low (28%), and its 0/−1 levels 0.13 eV too high (12%). On SiC those of a C adatom over a second-layer C, which may not be the measured centre, were 2.01 eV too high (62%). On the hollow site, which was tried afterwards, its +1/0 level was 0.43 eV too low (13%), and its 0/−1 level 0.92 eV too high (28%). Against 46 measured levels of main-group defects in bulk crystals, placed in the middle of such stacks' channels, HSE06 gave a value for 43, and was 0.13 eV off on average (7% of the gap). That missed our marks, but beat predicting no change between like cases. Against 24 measured levels of transition metals placed likewise, HSE06 was 0.18 eV off on average (13% of the gap). That passed our check. Against 9 measured levels in insulators, which are less surely assigned, HSE06 gave a value for 7, and was 0.54 eV off on average (8% of the insulator's calculated gap), mostly too low. That missed our marks, but beat predicting no change between like cases. Against 36 measured valence offsets at insulators, HSE06 was 0.73 eV off on average (36% of their size), mostly too low. That missed our marks, but beat predicting no change between like cases. HSE06's isotropic hyperfine couplings were a median of 22% from 9 measured ones. That missed our marks, but beat predicting no change between like cases. This stack's HSE06 barrier for holes from 4H-SiC into amorphous SiO₂, at its (0001) face, is 0.64 eV (23%) under the median of 4 laboratories' measurements, which span 1.1 eV. This stack's HSE06 barrier for electrons from the valence edge of 4H-SiC into amorphous SiO₂, at its (0001) face, is 0.72 eV (12%) under one laboratory's measurement. A 4×4 k-mesh moved r²SCAN's formation energies of seven defects by up to 0.03 eV (about 1%) in a stack on Si that is 12 Å wide, and a Si vacancy's by 0.18 eV (about 5%) in one of 11 Å. The search for forms had one round unless the method says two, and it can miss a lower one, above all in a glass. After one round, a harder search put some charge over 0.1 eV lower in r²SCAN in 18 of 70 random defects, by 0.55 eV on average (19% of those formation energies) and up to 1.3. After two, a third round did so in 8 of 50 others, by 0.47 eV on average (23% of those formation energies) and up to 1.0. A state with fewer than two unpaired electrons had our DFT code's light search for lower electronic states, and its standard one lowered none of 180 such states. In 139 defects, VASP's r²SCAN levels on the same structures differed by 0.02 eV on average (0.8% of the first layer's HSE06 gap). In 73 cases drawn at random, a wider search from another seed found a passivated form over 0.1 eV lower in r²SCAN for 21, by up to 3.44 eV (74% of its binding energy). In 69 cases, VASP's r²SCAN binding energy on the same structures differed by 0.03 eV on average (0.5%).", "notes": ["The stack was built round an H atom at this site, so a larger passivant may have less room than one that was there as the insulator grew.", "In each charge the search preferred forms in which the passivant stays as a cap on that atom. One with other bonds can be lower.", "In HSE06 the passivant isn't only a cap, as it also bonds to other atoms: in charge −1, Si18. Such a charge's energies aren't those of one bond.", "Bare: At a level outside the gap of 4H-SiC, one of the two charges would in time give its carrier to those bands. It stays at the defect here, since this thin cell's gap is wider or its own atoms hold it."], "conventions": "Edges, levels and orbitals count from each functional's own valence edge of 4H-SiC, where that layer comes nearest to the bare defect. A built-in field makes that edge vary with depth, which moves any energy that changes the charge. A binding energy is what it takes to remove the passivant, and a reaction energy is negative where passivation gives energy off. An energy at an edge or at mid-gap has the Fermi level there in 4H-SiC, and each defect in its lowest held charge. Atoms keep their numbers in the clean stack, added ones follow those, and z runs across the layers. Each near atom is at its periodic image nearest the defect, so a bond may cross the cell's edge. An IAO charge is an atom's charge in our DFT code's intrinsic atomic orbitals.", "band_edges_eV": {"HSE06": {"4H-SiC": {"valence": 0.0, "conduction": 3.13}, "amorphous SiO₂": {"valence": -2.36, "conduction": 5.11}}, "HISS": {"4H-SiC": {"valence": 0.0, "conduction": 3.67}, "amorphous SiO₂": {"valence": -2.67, "conduction": 5.87}}, "TASK": {"4H-SiC": {"valence": 0.0, "conduction": 2.96}, "amorphous SiO₂": {"valence": -2.12, "conduction": 6.38}}, "r²SCAN": {"4H-SiC": {"valence": 0.0, "conduction": 2.6}, "amorphous SiO₂": {"valence": -1.92, "conduction": 4.44}}, "G₀W₀ from HSE06, in the bulk crystal, on HSE06's scale, with no like correction to the defect's levels": {"known_error": "G₀W₀'s edges aren't shown to be better than the hybrids'. It has no vertex terms or vibrations, its gap of Si is 1.41 eV, or 26% over the 1.12 measured at room temperature, and a start from r²SCAN made seven crystals' gaps 6 to 15% narrower.", "4H-SiC": {"valence": -0.68, "conduction": 3.01}}}, "binding_energy_eV": {"against a free O atom": {"with both in charge +1": {"HSE06": 4.44, "HISS": 4.33}, "with both in charge 0": {"HSE06": 3.65, "HISS": 3.46, "r²SCAN": 3.87}, "with both in charge −1": {"HSE06": 3.67, "HISS": 3.62, "r²SCAN": 3.89}, "at the valence edge": {"HSE06": 4.25, "HISS": 4.17, "r²SCAN": 4.22}, "at mid-gap": {"HSE06": 3.65, "HISS": 3.46, "r²SCAN": 3.87}, "at the conduction edge": {"HSE06": 3.67, "HISS": 3.62, "r²SCAN": 3.89}}}, "reaction_energy_at_mid-gap_eV": {"exchanging atoms with O₂ molecules": {"HSE06": -0.94, "HISS": -0.92, "r²SCAN": -1.05}, "from H₂O, giving off H₂": {"HSE06": 1.68, "HISS": 1.83, "r²SCAN": 1.44}}, "effect on the gap of 4H-SiC": {"bare, it has a deep level in the gap; with the passivant, it has a deep level in the gap": ["HSE06", "HISS", "TASK", "r²SCAN"]}, "lowest_held_charges_as_the_Fermi_level_rises_through_that_gap": {"bare": {"HSE06": ["0", "−1"], "HISS": ["0", "−1"], "TASK": ["0", "−1"], "r²SCAN": ["0", "−1"]}, "passivated": {"HSE06": ["+1", "0", "−1"], "HISS": ["+1", "0", "−1"], "TASK": ["+1", "0", "−1"], "r²SCAN": ["+1", "0", "−1"]}}, "charge_transition_levels_eV": {"bare": {"+1/0": {"HSE06": -0.19, "HISS": -0.16, "TASK": -0.34}, "0/−1": {"HSE06": 1.77, "HISS": 2.2, "TASK": 1.34, "r²SCAN": 1.37}}, "passivated": {"+1/0": {"HSE06": 0.6, "HISS": 0.72, "TASK": 0.5, "r²SCAN": 0.35}, "0/−1": {"HSE06": 1.75, "HISS": 2.03, "TASK": 1.37, "r²SCAN": 1.35}}}, "agreement_of_the_functionals": {"spread_of_the_binding_energy_at_mid-gap": "0.41 eV, or 11% of HSE06's binding energy", "all_give_the_reaction_with_the_elements_one_sign": true}, "bare_at_mid-gap_in_HSE06": [{"charge": "0", "net_spin_moment_mu_B": 1, "atoms": [{"atom": "C4", "bonds_angstrom": {"Si30": 1.839, "Si18": 1.84, "Si21": 1.845}, "bond_angles_degrees": [113.6, 115.2, 115.6], "iao_charge": -0.83, "iao_charge_in_the_clean_stack": -0.99}], "largest_move_of_a_host_atom_angstrom": {"within 5 Å": 0.15, "beyond": 0.01}, "hirshfeld_spins": {"C4": 0.6}, "hyperfine_couplings_MHz": [{"atom": "C4", "isotope": "C-13", "isotropic": 101.3, "principal_values": [36.4, 36.4, 231.0]}, {"atom": "Si21", "isotope": "Si-29", "isotropic": 32.5, "principal_values": [31.5, 31.8, 34.3]}, {"atom": "Si18", "isotope": "Si-29", "isotropic": 31.4, "principal_values": [30.0, 30.7, 33.3]}, {"atom": "Si30", "isotope": "Si-29", "isotropic": 31.4, "principal_values": [29.9, 30.9, 33.2]}], "localised_orbitals": [{"eV": 2.23, "spin": "down", "filling": 0.0, "share_on_the_near_atoms": 0.86, "largest_shares": {"C4": 0.56}}], "included_correction_for_periodic_images_eV": 0.0}], "passivated_in_HSE06": [{"charge": "+1", "net_spin_moment_mu_B": 2, "atoms": [{"atom": "O283", "bonds_angstrom": {"C4": 1.249}, "iao_charge": -0.22}, {"atom": "C4", "bonds_angstrom": {"O283": 1.249, "Si18": 1.989, "Si30": 2.013, "Si21": 2.025}, "bond_angles_degrees": [107.8, 108.2, 108.9, 109.0, 111.2, 111.6], "iao_charge": -0.32, "iao_charge_in_the_clean_stack": -0.99}], "new_bonds_angstrom": {"C4–O283": 1.25}, "largest_move_of_a_host_atom_angstrom": {"within 5 Å": 0.16, "beyond": 0.06}, "hirshfeld_spins": {"O283": 0.75, "C4": 0.39, "Si21": 0.12, "Si30": 0.12}, "hyperfine_couplings_MHz": [{"atom": "O283", "isotope": "O-17", "isotropic": -31.8, "principal_values": [-69.4, -67.8, 41.7]}, {"atom": "Si21", "isotope": "Si-29", "isotropic": -30.9, "principal_values": [-52.2, -20.3, -20.2]}, {"atom": "Si30", "isotope": "Si-29", "isotropic": -28.2, "principal_values": [-50.2, -17.4, -17.1]}, {"atom": "C4", "isotope": "C-13", "isotropic": -19.5, "principal_values": [-38.5, -11.1, -8.9]}], "localised_orbitals": [{"eV": 0.96, "spin": "down", "filling": 0.0, "share_on_the_near_atoms": 0.87, "largest_shares": {"O283": 0.33, "C4": 0.19, "Si21": 0.1, "Si30": 0.06}}, {"eV": 1.02, "spin": "down", "filling": 0.0, "share_on_the_near_atoms": 0.86, "largest_shares": {"O283": 0.32, "C4": 0.2, "Si18": 0.09, "Si30": 0.06}}], "included_correction_for_periodic_images_eV": 0.08}, {"charge": "0", "net_spin_moment_mu_B": 1, "atoms": [{"atom": "O283", "bonds_angstrom": {"C4": 1.324}, "iao_charge": -0.41}, {"atom": "C4", "bonds_angstrom": {"O283": 1.324, "Si30": 1.905, "Si21": 1.911, "Si18": 1.938}, "bond_angles_degrees": [101.7, 107.5, 109.3, 111.8, 112.3, 113.5], "iao_charge": -0.47, "iao_charge_in_the_clean_stack": -0.99}], "new_bonds_angstrom": {"C4–O283": 1.32}, "largest_move_of_a_host_atom_angstrom": {"within 5 Å": 0.23, "beyond": 0.07}, "hirshfeld_spins": {"O283": 0.55, "C4": 0.15, "Si18": 0.08}, "hyperfine_couplings_MHz": [{"atom": "O283", "isotope": "O-17", "isotropic": -42.1, "principal_values": [-238.1, 54.5, 57.5]}, {"atom": "Si18", "isotope": "Si-29", "isotropic": -83.3, "principal_values": [-120.9, -64.7, -64.3]}, {"atom": "C4", "isotope": "C-13", "isotropic": -19.2, "principal_values": [-37.2, -31.1, 10.7]}, {"atom": "Si30", "isotope": "Si-29", "isotropic": -17.0, "principal_values": [-27.5, -12.4, -11.1]}], "localised_orbitals": [{"eV": 0.08, "spin": "up", "filling": 1.0, "share_on_the_near_atoms": 0.67, "largest_shares": {"O283": 0.2, "C4": 0.15, "Si30": 0.05, "Si21": 0.04}}, {"eV": 0.27, "spin": "down", "filling": 1.0, "share_on_the_near_atoms": 0.82, "largest_shares": {"O283": 0.31, "C4": 0.17, "Si21": 0.06, "Si30": 0.06}}, {"eV": 2.22, "spin": "down", "filling": 0.0, "share_on_the_near_atoms": 0.89, "largest_shares": {"O283": 0.47, "C4": 0.15, "Si18": 0.09}}], "included_correction_for_periodic_images_eV": 0.0, "near_atoms_angstrom": {"O283": [-0.04, -0.1, -0.65], "C4": [0.04, 0.1, 0.65], "Si18": [-0.38, -1.67, 1.34], "Si30": [-1.3, 1.29, 1.28], "Si21": [1.8, 0.59, 1.23], "O271": [-1.94, -2.18, -0.75], "O282": [-1.79, 1.65, -1.81], "C14": [-2.06, -2.15, 0.68], "O251": [0.66, 2.46, -1.78], "C15": [-2.97, 0.82, 0.57], "C8": [3.04, -0.6, 0.48], "O273": [1.99, -1.02, -2.2], "C1": [-0.81, 2.98, 0.65], "Si198": [-0.8, 2.81, -1.22], "C11": [2.18, 2.34, 0.64], "O261": [-0.42, -2.07, -2.9], "C33": [-0.36, -1.64, 3.17], "C36": [1.77, 0.59, 3.12], "C45": [-1.24, 1.31, 3.15]}}, {"charge": "−1", "net_spin_moment_mu_B": 0, "atoms": [{"atom": "O283", "bonds_angstrom": {"C4": 1.442, "Si18": 1.811}, "bond_angles_degrees": [66.8], "iao_charge": -0.72}, {"atom": "C4", "bonds_angstrom": {"O283": 1.442, "Si18": 1.817, "Si30": 1.83, "Si21": 1.835}, "bond_angles_degrees": [66.3, 111.9, 114.2, 115.8, 116.6, 121.5], "iao_charge": -0.66, "iao_charge_in_the_clean_stack": -0.99}], "new_bonds_angstrom": {"C4–O283": 1.44, "Si18–O283": 1.81}, "largest_move_of_a_host_atom_angstrom": {"within 5 Å": 0.42, "beyond": 0.09}, "localised_orbitals": [{"eV": 0.62, "spin": "both", "filling": 1.0, "share_on_the_near_atoms": 0.83, "largest_shares": {"O283": 0.41, "C4": 0.15}}, {"eV": 1.19, "spin": "both", "filling": 1.0, "share_on_the_near_atoms": 0.87, "largest_shares": {"O283": 0.27, "C4": 0.26, "C33": 0.11, "Si18": 0.08}}], "included_correction_for_periodic_images_eV": 0.12}], "higher_forms_with_the_passivant": {"charge +1": {"r²SCAN": [{"eV_higher": 0.36, "net_spin_moment_mu_B": 0, "new_bonds_angstrom": {"C4–O283": 1.26}}]}, "charge 0": {"r²SCAN": [{"eV_higher": 0.13, "net_spin_moment_mu_B": 1, "new_bonds_angstrom": {"C4–O283": 1.36, "Si18–O283": 1.81}}]}, "charge −1": {"HSE06": [{"eV_higher": 0.04, "net_spin_moment_mu_B": 0, "new_bonds_angstrom": {"C4–O283": 1.43, "Si21–O283": 1.93}}], "r²SCAN": [{"eV_higher": 0.06, "net_spin_moment_mu_B": 0, "new_bonds_angstrom": {"C4–O283": 1.42, "Si198–O283": 2.12}}]}}, "charges_tried_and_not_held_with_the_passivant": {"HSE06": {"+2": "the charge or a change of bonds went elsewhere in the stack"}, "r²SCAN": {"+3": "a hole lay in the stack's own filled states, wholly or in part", "+2": "a hole lay in the stack's own filled states, wholly or in part"}}, "run_times": ["r²SCAN relaxation in our DFT code, 4 runs (281 to 282 atoms): 48 to 110 s each on 16 vCPUs (AMD EPYC).", "search of the defect's forms with the learned potential PET-MAD, 3 runs (281 to 282 atoms): 185 to 367 s each on 16 vCPUs (AMD EPYC, Intel Xeon).", "r²SCAN single point with a search for lower states in our DFT code, 4 runs (281 to 282 atoms): 83 to 288 s each on 16 vCPUs (AMD EPYC).", "r²SCAN rough single points on the proposed forms in our DFT code, 4 runs (281 to 282 atoms): 38 to 160 s each on 16 vCPUs (AMD EPYC, AMD EPYC 9755, Intel Xeon).", "HSE06 relaxation in our DFT code (282 atoms): 221 s on 16 vCPUs (AMD EPYC).", "HSE06 single point with a search for lower states in our DFT code, 4 runs (281 to 282 atoms): 29 to 37 s each on one H200.", "HSE06 relaxation in our DFT code, 3 runs (281 atoms): 14 to 25 s each on one H200.", "HISS single point with a search for lower states in our DFT code, 4 runs (281 to 282 atoms): 48 to 66 s each on one H200.", "TASK single point with a search for lower states in our DFT code, 4 runs (281 to 282 atoms): 84 to 507 s each on 16 vCPUs (AMD EPYC).", "r²SCAN relaxation in our DFT code, 21 runs (282 atoms): 11 to 29 s each on one H100.", "relaxations with a learned potential, and not DFT, 6 runs (282 atoms): 6 to 17 s each on one shared H100.", "r²SCAN single point with a search for lower states in our DFT code, 3 runs (282 atoms): 11 to 20 s each on one H100.", "HSE06 relaxation in our DFT code, 6 runs (282 atoms): 15 to 84 s each on one H100.", "HSE06 single point with a search for lower states in our DFT code, 3 runs (282 atoms): 30 to 113 s each on one H100.", "HISS single point with a search for lower states in our DFT code, 3 runs (282 atoms): 47 to 106 s each on one H100.", "TASK single point with a search for lower states in our DFT code, 3 runs (282 atoms): 13 to 26 s each on one H100."]}